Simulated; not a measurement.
{"formula": "Sr2MnS3", "space_group": "Pnma", "property": "band gap", "method": {"name": "HSE06, without phonons or spin–orbit coupling", "program": "dft", "known_error": "In our tests on eight chalcogenides of divalent manganese, HSE06 missed the measured gap by 0.3 eV on average, and was about 1 eV too narrow in the one oxide."}, "notes": ["Whether the gap is direct is judged in the zone of the magnetic cell, which is twice as large as the crystal's primitive cell and folds its bands.", "Excitations within a partly filled d shell can absorb light far below this gap.", "The remaining notes are on the crystal's structure and ground state.", "r²SCAN can choose the wrong magnetic order, or give one to a crystal that really has none."], "structure": {"cell": {"a": 8.506, "b": 4.123, "c": 16.503}, "sites": [["Sr", "4c", 0.0828, 0.25, 0.2156], ["Sr", "4c", 0.235, 0.25, 0.9576], ["Mn", "4c", 0.1194, 0.25, 0.6315], ["S", "4c", 0.0131, 0.25, 0.4015], ["S", "4c", 0.1789, 0.25, 0.7733], ["S", "4c", 0.3741, 0.25, 0.5726]], "relaxed_in": "r²SCAN", "starting_structure": "a calculated one from the Alexandria database"}, "values": {"band_gap_eV": 3.04, "gap_type": "direct", "least_direct_gap_eV": 3.04}, "ground_state": {"method": "r²SCAN", "program": "dft", "energy_above_hull_meV_per_atom": 21, "band_gap_eV": 2.2, "magnetic_order": "antiferromagnetic"}, "run_times": {"this_property": ["HSE06 single point with band energies (48 atoms, 4 k-points, bands at 6 k-points, spin-polarised): 2.1 min on 32 vCPUs (AMD EPYC)."]}}